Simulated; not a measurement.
{"series": "O on As's site in BAs, at each charge, as a scatterer of heat", "what_changes": "the charge", "about": "These values are gathered from the members' own records, and the series may have further members that aren't given here. A pair of members is compared in the methods that have both. The methods disagree on it if two put it in opposite orders, each by more than any stated margin, and it's otherwise too close to tell if one is within that margin. Signs are counted likewise. A percentage is null where the mean size is within the margin. Agreement between methods doesn't show that they're right.", "quantities": [{"quantity": "the thermal resistivity that 1e20 defects per cm³ add at 300 K, in m K/kW", "methods_and_checks": ["Each value is from VASP's force constants in that method, our T-matrix for one defect, and phono3py's Boltzmann equation, with our own sum over the three lowest branches. HSE06 and PBEsol take part of their force constants from r²SCAN, so the three aren't independent. Scattering by free carriers is left out, and for dopants that give them the measured added resistivity is typically four times r²SCAN's. For other impurities r²SCAN's is typically off by a factor of 1.6, either way. Both missed our pass mark of 1.5. Defects nearly always lower the conductivity, so the tally of signs says little here."], "members": [{"member": "a charge of +1", "note": "In r²SCAN the guest has moved 0.6 Å off the site of the As that it replaces, so it isn't a plain substitution.", "r²SCAN": 9.88, "HSE06": 9.63, "PBEsol": 10.5}, {"member": "a charge of −1", "note": "In r²SCAN the guest has moved 0.8 Å off the site of the As that it replaces, so it isn't a plain substitution.", "r²SCAN": 8.72, "HSE06": 8.26, "PBEsol": 8.66}], "agreement": {"all methods": {"on_each_member's_sign": {"agree": 2, "disagree": 0}, "on_each_pair's_order": {"agree": 1, "disagree": 0}}, "HSE06 against r²SCAN": {"on_each_member's_sign": {"agree": 2, "disagree": 0}, "on_each_pair's_order": {"agree": 1, "disagree": 0}, "mean_difference": -0.355, "mean_absolute_difference_as_percent_of_the_mean_size": 3.8, "mean_absolute_difference_in_changes_between_members_as_percent_of_their_mean_size": 18.1}, "PBEsol against r²SCAN": {"on_each_member's_sign": {"agree": 2, "disagree": 0}, "on_each_pair's_order": {"agree": 1, "disagree": 0}, "mean_difference": 0.28, "mean_absolute_difference_as_percent_of_the_mean_size": 3.7, "mean_absolute_difference_in_changes_between_members_as_percent_of_their_mean_size": 58.6}}}, {"quantity": "the fall in the conductivity, as a mean over directions, at 300 K with 1e20 defects per cm³, in per cent", "methods_and_checks": ["Each value is from VASP's force constants in that method, our T-matrix for one defect, and phono3py's Boltzmann equation, with our own sum over the three lowest branches. HSE06 and PBEsol take part of their force constants from r²SCAN, so the three aren't independent. Scattering by free carriers is left out, and for dopants that give them the measured added resistivity is typically four times r²SCAN's. For other impurities r²SCAN's is typically off by a factor of 1.6, either way. Both missed our pass mark of 1.5. Defects nearly always lower the conductivity, so the tally of signs says little here."], "members": [{"member": "a charge of +1", "note": "In r²SCAN the guest has moved 0.6 Å off the site of the As that it replaces, so it isn't a plain substitution.", "r²SCAN": 93.5, "HSE06": 94.0, "PBEsol": 92.9}, {"member": "a charge of −1", "note": "In r²SCAN the guest has moved 0.8 Å off the site of the As that it replaces, so it isn't a plain substitution.", "r²SCAN": 92.7, "HSE06": 93.0, "PBEsol": 91.5}], "agreement": {"margin": 1.0, "all methods": {"on_each_member's_sign": {"agree": 2, "disagree": 0}, "on_each_pair's_order": {"agree": 0, "disagree": 0, "too_close_to_tell": 1}}, "HSE06 against r²SCAN": {"on_each_member's_sign": {"agree": 2, "disagree": 0}, "on_each_pair's_order": {"agree": 0, "disagree": 0, "too_close_to_tell": 1}, "mean_difference": 0.4, "mean_absolute_difference_as_percent_of_the_mean_size": 0.4, "mean_absolute_difference_in_changes_between_members_as_percent_of_their_mean_size": null}, "PBEsol against r²SCAN": {"on_each_member's_sign": {"agree": 2, "disagree": 0}, "on_each_pair's_order": {"agree": 0, "disagree": 0, "too_close_to_tell": 1}, "mean_difference": -0.9, "mean_absolute_difference_as_percent_of_the_mean_size": 1.0, "mean_absolute_difference_in_changes_between_members_as_percent_of_their_mean_size": null}}}, {"quantity": "the guest's mean stiffness against being moved alone, as a change in per cent from that of the atom that it replaces", "methods_and_checks": ["Each value is from VASP's force constants in that method, our T-matrix for one defect, and phono3py's Boltzmann equation, with our own sum over the three lowest branches. HSE06 and PBEsol take part of their force constants from r²SCAN, so the three aren't independent. Scattering by free carriers is left out, and for dopants that give them the measured added resistivity is typically four times r²SCAN's. For other impurities r²SCAN's is typically off by a factor of 1.6, either way. Both missed our pass mark of 1.5."], "members": [{"member": "a charge of +1", "note": "In r²SCAN the guest has moved 0.6 Å off the site of the As that it replaces, so it isn't a plain substitution.", "r²SCAN": -28.0, "HSE06": -27.0, "PBEsol": -27.0}, {"member": "a charge of −1", "note": "In r²SCAN the guest has moved 0.8 Å off the site of the As that it replaces, so it isn't a plain substitution.", "r²SCAN": -10.0, "HSE06": -10.0, "PBEsol": -10.0}], "agreement": {"margin": 2.0, "all methods": {"on_each_member's_sign": {"agree": 2, "disagree": 0}, "on_each_pair's_order": {"agree": 1, "disagree": 0}}, "HSE06 against r²SCAN": {"on_each_member's_sign": {"agree": 2, "disagree": 0}, "on_each_pair's_order": {"agree": 1, "disagree": 0}, "mean_difference": 0.5, "mean_absolute_difference_as_percent_of_the_mean_size": 2.6, "mean_absolute_difference_in_changes_between_members_as_percent_of_their_mean_size": 5.6}, "PBEsol against r²SCAN": {"on_each_member's_sign": {"agree": 2, "disagree": 0}, "on_each_pair's_order": {"agree": 1, "disagree": 0}, "mean_difference": 0.5, "mean_absolute_difference_as_percent_of_the_mean_size": 2.6, "mean_absolute_difference_in_changes_between_members_as_percent_of_their_mean_size": 5.6}}}]}